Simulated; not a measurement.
{"formula": "Y6ZnSi2S14", "space_group": "P3", "property": "dielectric response", "method": {"name": "r²SCAN perturbation theory, at 0 K", "program": "dft", "known_error": "In our tests against measurements, in r²SCAN, electronic permittivities of main-group and closed-shell compounds were typically 4% too high (65 crystals), and static ones under 20 were 4% off (85, mostly measured at room temperature)."}, "notes": ["The indices and the reflectance, at normal incidence, hold well below the gap and above the vibrations, and the polarisability is by Clausius and Mossotti's relation. A single permittivity is a mean over directions, and the single index and the reflectance follow from the mean electronic permittivity. The principal indices are listed lowest first, and the birefringence is their spread.", "Tensors have x along a and y in the plane of a and b, and a Born tensor is that of the atom at its site's listed position, with a row for each direction of the field. An element's sites are numbered in the structure's order.", "The listed frequencies are harmonic, at Γ and transverse, with each degenerate set given once. Stability away from Γ wasn't calculated.", "The static permittivity is for a cell that keeps its shape, so it leaves out any part from a piezoelectric strain.", "The remaining notes are on the crystal's structure and ground state.", "The gap in r²SCAN is typically 20 to 30% too narrow, by our tests."], "caution": "Some of these results are doubtful; see the notes after them.", "values": {"static_permittivity": 17.6, "electronic_permittivity": 6.6, "ionic_permittivity": 11.0, "refractive_index": 2.57, "principal_refractive_indices": [2.567, 2.567, 2.575], "birefringence": 0.008, "reflectance_below_the_gap": 0.193, "electronic_polarisability_Å3_per_formula_unit": 74.1, "static_permittivity_tensor": [[15.2, 0, 0], [0, 15.2, 0], [0, 0, 22.6]], "electronic_permittivity_tensor": [[6.59, 0, 0], [0, 6.59, 0], [0, 0, 6.63]], "born_charges_e": [{"site": "Y1", "mean": 3.98, "tensor": [[3.49, -0.09, 0.24], [0, 4.54, 0.45], [0.19, -0.14, 3.92]]}, {"site": "Y2", "mean": 3.96, "tensor": [[4.28, 0.39, 0.58], [0.54, 3.87, 0.03], [0.37, 0, 3.73]]}, {"site": "Zn", "mean": 2.43, "tensor": [[2.45, -0.03, 0], [0.03, 2.45, 0], [0, 0, 2.38]]}, {"site": "Si1", "mean": 2.93, "tensor": [[2.73, 0.2, 0], [-0.2, 2.73, 0], [0, 0, 3.31]]}, {"site": "Si2", "mean": 2.95, "tensor": [[2.74, 0.18, 0], [-0.18, 2.74, 0], [0, 0, 3.36]]}, {"site": "S1", "mean": -2.1, "tensor": [[-1.83, -0.07, 0], [0.07, -1.83, 0], [0, 0, -2.64]]}, {"site": "S2", "mean": -2.05, "tensor": [[-1.81, -0.06, 0], [0.06, -1.81, 0], [0, 0, -2.53]]}, {"site": "S3", "mean": -2.65, "tensor": [[-3.09, -0.12, 0.19], [-0.29, -1.96, -0.54], [0.04, -0.5, -2.91]]}, {"site": "S4", "mean": -2.04, "tensor": [[-2.45, 0.09, 0], [0.18, -2.03, -0.2], [0.15, -0.14, -1.63]]}, {"site": "S5", "mean": -2.53, "tensor": [[-2.33, 0.57, 0.18], [0.51, -2.57, 0.04], [0.13, 0.11, -2.7]]}, {"site": "S6", "mean": -2.11, "tensor": [[-2.35, -0.28, 0.16], [-0.24, -2.26, -0.09], [0.19, 0.03, -1.71]]}], "infrared_active_frequencies_cm-1": [60, 62, 90, 100, 104, 109, 112, 114, 130, 140, 141, 154, 160, 161, 162, 170, 182, 186, 193, 198, 201, 209, 212, 221, 226, 233, 239, 249, 250, 256, 278, 285, 286, 287, 301, 312, 313, 318, 401, 403, 504, 524, 557, 563], "permittivity_that_each_adds": [0.01, 1.18, 0.17, 0.16, 0.04, 0.33, 0.05, 0.03, 0.0, 1.74, 0.36, 1.37, 0.18, 1.13, 0.44, 0.02, 0.29, 0.01, 0.36, 0.06, 0.78, 0.32, 0.01, 0.03, 0.03, 0.06, 0.13, 0.12, 0.01, 0.04, 0.01, 0.41, 0.0, 0.54, 0.14, 0.02, 0.0, 0.08, 0.0, 0.0, 0.26, 0.0, 0.12, 0.01], "other_optical_frequencies_cm-1": [], "highest_polar_longitudinal_frequency_cm-1": 577}, "structure": {"cell": {"a": 9.836, "c": 5.692}, "sites": [["Y", "3d", 0.1312, 0.3576, 0], ["Y", "3d", 0.3572, 0.2266, 0.5037], ["Zn", "1a", 0, 0, 0.2734], ["Si", "1b", "1/3", "2/3", 0.4114], ["Si", "1c", "2/3", "1/3", 0.9192], ["S", "1b", "1/3", "2/3", 0.7804], ["S", "1c", "2/3", "1/3", 0.2875], ["S", "3d", 0.092, 0.2501, 0.5287], ["S", "3d", 0.1059, 0.5828, 0.2637], ["S", "3d", 0.2481, 0.1545, 0.0473], ["S", "3d", 0.5231, 0.1061, 0.7703]], "relaxed_in": "r²SCAN", "starting_structure": "a calculated one from the Materials Project"}, "ground_state": {"method": "r²SCAN", "program": "dft", "energy_above_hull_meV_per_atom": 8, "magnetic_order": "none"}, "notes_on_the_results": {"notes": ["The k-mesh may be coarse for the vibrations. It wasn't refined further, since a small error in their forces would change the static permittivity by under 4%.", "Of the 11.0 that the ions add to the mean permittivity, 1.74 comes from the vibration at 140 cm⁻¹ (kinetic energy 79% S and 16% Y), 1.37 from that at 154 cm⁻¹ (59% S and 31% Y) and 1.18 from that at 62 cm⁻¹ (59% Y, 22% Zn and 19% S). The polar vibrations' mean frequency, weighted by what each adds and taken over inverse squares, is 127 cm⁻¹.", "The lowest optical vibration's kinetic energy is 59% Zn and 31% Y, and the highest one's 62% Si and 38% S."]}, "run_times": {"this_property": ["r²SCAN DFPT Γ-point phonons, permittivity and Born charges with their ground state (23 atoms, 36 k-points, further k-points of its own for the field's response): 2.5 min on 16 vCPUs (Intel Xeon)."]}}